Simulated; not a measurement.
{"formula": "Mg2ZnS3", "space_group": "Cc", "property": "point defect", "of": {"defect": "Eu on Zn's site"}, "method": {"name": "HSE06 supercell at one k-point, with the atoms held where r²SCAN left them after a search in PBEsol, and corrected for its size", "program": "VASP 6.6.1, with our DFT code for the band gap and the permittivities, and pydefect 0.10.1 for the correction", "known_error": "Levels of a 4f shell weren't checked against measurement, but in r²SCAN Eu's lay 1.1 and 2.9 eV nearer the valence band, in two crystals, than an empirical model of spectra puts them."}, "notes": ["Charges from +1 to −1 were calculated, in a supercell of 48 atoms whose images lie 10.4 Å apart. There, at one mean-value k-point, away from Γ, VASP relaxed eleven defect structures with PBEsol, and then, with r²SCAN, the best at each charge that the defect held. A relaxation stops, often at its first step in the second functional, once it is predicted to gain under 4 meV more in the first or 8 meV in the second, and that gain is counted. One that runs out of steps may have up to 50 meV left. The size correction (after Kumagai and Oba) uses a static permittivity of 7.0.", "Where Eu has a partly filled d or f shell, its levels are less sure, since its structures and spins come from semilocal functionals, and a hybrid too can misplace such a shell. Spin–orbit coupling is left out, though it is strong in the f shell of Eu.", "Each charge's spin was set by Hund's rule. Only the nearest neighbours are listed, so longer bonds may be left out.", "The remaining notes are on the crystal's structure and ground state.", "The gap in r²SCAN is typically 20 to 30% too narrow, by our tests."], "caution": "Some of these results are doubtful; see the notes after them.", "structure": {"cell": {"a": 6.821, "b": 11.833, "c": 6.811, "beta": 109.32}, "sites": [["Mg", "4a", 0, 0.0836, 0], ["Mg", "4a", 0.001, 0.2529, 0.5003], ["Zn", "4a", 0.0017, 0.4187, 0.0016], ["S", "4a", 0.3662, 0.4156, 0.1202], ["S", "4a", 0.3795, 0.2439, 0.6211], ["S", "4a", 0.3816, 0.0777, 0.1346]], "relaxed_in": "r²SCAN", "starting_structure": "a calculated one from the Alexandria database"}, "values": {"host_band_gap_eV": 4.1, "stable_charges": [1, 0], "transition_levels": [{"charges": "+1/0", "above_valence_band_eV": 1.02, "below_conduction_band_eV": 3.08}]}, "ground_state": {"method": "r²SCAN", "program": "our DFT code", "energy_above_hull_meV_per_atom": 31, "magnetic_order": "none"}, "notes_on_the_results": {"notes": ["VASP then ran HSE06 on three of the defect's structures and on the perfect cell, with the atoms held. Those are the states that were stable in r²SCAN or might become so, with any other spin that lay lowest in PBEsol but that neither of the two could hold, and the hybrid hasn't tested any other charge. The valence-band top is the perfect cell's highest level, moved by r²SCAN's step from its k-point to the true top, and the gap of 4.1 eV is HSE06's by our DFT code.", "As the Fermi level rises through the gap, the defect's charge goes from +1 to 0. (+1/0) lies 1.02 eV above the valence-band top and 3.08 eV below the conduction-band bottom. No negative state was found to be stable in the gap.", "Counting from the valence-band top, the study from r²SCAN's energies, in the same gap, has (+1/0) at 1.28 eV.", "At a charge of +1, with six unpaired electrons and 98% of the atoms' spin on one Eu, it has 4 S at 2.67 Å, where Zn had 4 S at 2.35 Å. At a charge of 0, with seven unpaired electrons and 99% of the atoms' spin on one Eu, it has 4 S at 2.75 Å, where Zn had 4 S at 2.35 Å.", "HSE06 often makes so wide a gap too narrow, by a few tenths of an eV or, in the widest, by over 2 eV, so levels may lie further from one edge or both than is given, and one just inside the true gap may be missed."]}, "run_times": {"this_property": ["Our DFT code, r²SCAN single point (12 atoms, 36 k-points): 10 s on 4 vCPUs (Intel Xeon Platinum 8488C).", "Our DFT code, HSE06 single point with band energies (12 atoms, 3×3×3 k-mesh, bands at 2 k-points): 57 s on 16 vCPUs (AMD EPYC).", "Our DFT code, r²SCAN single point with band energies (12 atoms, 80 k-points, bands at 4 k-points): 16 s on 4 vCPUs (Intel Xeon 6975P-C).", "Our DFT code, r²SCAN DFPT Γ-point phonons, permittivity and Born charges with their ground state (12 atoms, 36 k-points, further k-points of its own for the field's response): 44 s on 16 vCPUs (AMD EPYC).", "pydefect, finite-size charge corrections, 12 runs: 2 to 3 s each on 4 vCPUs (AMD EPYC), summing to 33 s.", "Its runs, timed or not, include those on the perfect crystal, and the semilocal search for the defect's structures."]}}